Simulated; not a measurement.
{"step": "SiHI2* → SiI2* + H*", "covered_by": "F*, 14 in the cell, or 14.4 a nm²", "face": "CsCl-type RuSi(110)", "about": "Part of a network of reactions for the thermal atomic layer deposition of RuSi on itself. The slab was cut from the crystal at rev-vdW-DF2's lattice (a = 2.931 Å), and is 6.3 Å thick, with its lowest 50% of atoms held and Ru and Si outermost. In rev-vdW-DF2 it had the lowest surface energy of 8 endings of 5 low-index faces that aren't polar, each in its smallest cell, at chemical potentials midway between those of the film's equilibria with its two neighbouring solids. In rev-vdW-DF2's tests of this slab with Cl, CO and an adatom, a finer k-mesh than the energies' moved an energy of adsorption by up to 0.03 eV (1.5%), a wider cell (where the site was the same) by 0.02 eV (1.1%), and more held layers by 0.04 eV (2.2%), where the percentages are of those energies' mean size. The film is taken to be this form of the crystal, though it may grow in another, or be amorphous.", "method": "Plane-wave PAW DFT in our DFT code. rev-vdW-DF2 made the structures and vibrations, from starts that learned potentials proposed, and r²SCAN+rVV10, optB88-vdW and RPBE are single points on those structures. optB88-vdW is close kin to rev-vdW-DF2, so their agreement shows little. RPBE has no dispersion, so it binds large fragments too weakly, to the slab and to each other. A star marks what is adsorbed. Energies are electronic, with no zero-point energy unless they say so. PET-MAD ran with D3 dispersion. The slab is Ru32Si32, with its lowest 32 atoms held, in a cell of 0.97 nm² by 22.5 Å, with a dipole correction. Its k-mesh is 2×2 shifted for structures and 3×3 for energies, which are extrapolated from a Gaussian smearing of 0.2 eV. Each energy had a search for lower electronic states. rev-vdW-DF2's also tested for a magnet, and the other methods have spin only where it found one. In a bond or a structure the slab's atoms are marked (s) and the layer's (l), and z is from the slab's highest atom under the layer alone. Atoms count as bonded within 1.22 times the sum of their covalent radii plus 0.1 Å, and hollows of different stacking aren't told apart. Wavenumbers are with the slab held still, so by the reduced mass the stretch of a bond to one of its atoms is too low, by up to about half where that atom is much the lighter. The layer is held still too, so the stretch of a heavy atom's bond to one of its light atoms can be several times too low. The layer's copies are spectators, and whatever the equation names is added to them. Every structure has that same count, which stay whole on the slab but are arranged anew, and its energy is taken against the layer alone, as its own search arranged it, which needn't be the lowest way. What is added can squeeze the spectators into the rest of a small cell, which can cost more than on a wide face at this coverage. Only a metal atom that is added, bare or in a complex, may bond to spectators, and not if one of its ligands is their like. Any other bond to one counts as another species, and so as another step. Whether such a layer would form, or last at a process's temperature, isn't tested here. Each reactant and product is at its lowest found, in a cell of its own with the whole layer.", "the_layer_alone_in_rev-vdW-DF2": {"copies_by_their_bonds": {"F to 1 Si": 8, "F to 1 Ru and 1 Si": 6}, "it_rebuilds_the_face": "It moves atoms of the slab by up to about 1.8 Å."}, "search": "The learned potential PET-MAD began 36 scans and 80 guesses with the bonds half made, tried tops in 112 further arrangements of the spectators, and refined the lowest. DFT tried 3 of its lowest paths, and a lower one may exist. Moves between sites, of the spectators too, are taken to be faster than the step.", "known_errors": ["Against 15 barriers of small molecules on Ru, Rh, Ir and NiAl, derived from measurements (three are those of functionals that match molecular beams, one of them RPBE), the mean absolute error was 0.41 eV (46% of the mean size) in rev-vdW-DF2, 0.50 (55%) in r²SCAN+rVV10, 0.35 (39%) in optB88-vdW and 0.16 (18%) in RPBE. On average rev-vdW-DF2 put the 7 from the gas 0.56 eV (77%) too low, the 5 splittings on the surface 0.29 eV (31%) too low and the 3 recombinations 0.28 eV (22%) too high. In rev-vdW-DF2, 29 differences between them of over 0.2 eV (0.87 on average) were 58% off, and 86% had the right sign. So rev-vdW-DF2 missed our pass mark (0.2 eV and 25%, with differences under 50% off and 85% right in sign). RPBE met it. Trends between faces are barely tested. No measured case had a halogen, a precursor or a large ligand, or was on Mo or a silicide.", "That check is of clean faces. Among spectators only two values were checked, water's binding among O on Ru and CO's barrier to burning among O on Rh (with 0.44 of a layer, against the measured 0.5), and the mean absolute error was 0.18 eV (20% of the mean size) in rev-vdW-DF2, 0.33 (37%) in r²SCAN+rVV10, 0.18 (21%) in optB88-vdW and 0.27 (30%) in RPBE. These are too few for a pass.", "A lower arrangement may exist. A fragment that is no step's reactant has seldom had such a start.", "Of 161 random states and tops on covered faces, a search twice as long from another seed found one lower by over 0.1 eV for 29 (18%), by 1.12 eV at most, and only a higher one for 25. It found one for 1 of the 2 that had none.", "In 14 random cases with no spin in the narrower cells, VASP's r²SCAN+rVV10 gave the saddles' heights over their two ends within 0.008 eV of this program's on average (1.0% of their mean size), and 0.04 eV at worst."], "outcome": "On the lowest proposed path DFT couldn't converge this step's saddle, so the barrier is only an estimate, which may be too high or too low. The top is no stationary point: DFT relaxed it with its reacting coordinates held where PET-MAD's path was highest, and with springs on any other bond within the adsorbate that was about to part. Its distances from the slab were held too, as a first relaxation slid away from that point or was otherwise unsound. ", "top_above_the_products_eV": {"clean": {"rev-vdW-DF2": 0.32, "r²SCAN+rVV10": 0.23, "optB88-vdW": 0.32, "RPBE": -0.03}}, "in_rev-vdW-DF2": {"apart": {"H*": "H to 2 Ru", "SiI2*": "I to 1 Ru; Si to 2 Ru and 1 Si"}, "at_the_top": {"bonds_to_the_slab_Å": {"Si2–Ru(s)": [2.35], "Si2–Si(s)": [2.8, 2.82], "H3–Ru(s)": [1.63]}, "own_bonds_Å": {"I1–Si2": 2.41, "Si2–I4": 2.42}, "bader_charge_e": 0.53, "bader_charges_e": {"I1": -0.31, "Si2": 1.33, "H3": -0.15, "I4": -0.34}, "work_function_eV": {"the_layer_alone": 6.99, "with_it": 6.01}, "wavenumbers_cm-1": "29 49 58 78 87 131 198 394 422 486 564 1907", "to_the_nearest_spectators_Å": ["H3–F(l) 2.43", "Si2–F(l) 2.49", "H3–F(l) 2.73"], "structure_Å": "I1 0.00 0.00 2.77; Si2 -1.63 0.41 1.05; H3 -3.15 -2.12 -0.33; I4 -3.63 0.70 2.38; Si(s) -1.75 2.95 -0.12; Si(s) -1.01 -1.50 -0.93; Ru(s) -1.46 0.86 -1.25; Ru(s) -3.32 -1.35 -1.76; F(l) -2.36 -4.40 -0.07; F(l) -1.02 -1.97 0.67; F(l) -4.90 -4.07 0.40"}}, "notes": ["In rev-vdW-DF2 the top's layer and slab, relaxed by themselves, lie 0.42 eV below the layer against which the reactant is taken, so no energy or rate is taken from the reactant's state."], "doubts": ["Some of these results are doubtful; see the notes after them."], "notes_on_the_results": {"doubts": ["H*, with the layer, moves an atom of the slab by about 2.35 Å, so it doesn't simply lie on the face as that was cut.", "In rev-vdW-DF2 2 of 4 starts of H* didn't stay as they were. The lowest of those moved an atom of the surface by 2.7 Å, 0.39 eV below the given state, which may be short-lived.", "SiI2*, with the layer, moves an atom of the slab by about 2.33 Å, so it doesn't simply lie on the face as that was cut.", "In rev-vdW-DF2 3 of 5 starts of SiI2* didn't stay as they were. The lowest of those became SiI* + I*, 2.93 eV below the given state, which may be short-lived.", "In rev-vdW-DF2 3 of 5 starts of SiI2* on the clean face didn't stay as they were. The lowest of those became SiI* + I*, 0.40 eV below the given state, which may be short-lived.", "The top, with the layer, moves an atom of the slab by about 2.35 Å, so it doesn't simply lie on the face as that was cut.", "The layer itself may not last. In rev-vdW-DF2 a structure of it in which one of the slab's atoms left its site lay 0.85 eV lower, and was set aside."]}, "run_times": ["a search for a fragment's layers with the learned potential PET-MAD (84 atoms): 1,757 s on 16 vCPUs (AMD EPYC).", "anneals by molecular dynamics, and relaxations with a learned potential, and not DFT (78 atoms): 114 s on one shared H100.", "relaxations with a learned potential, and not DFT (78 atoms): 2 s on one shared H100.", "rev-vdW-DF2 relaxation of a slab in our DFT code, 5 runs (78 atoms): 73 to 184 s each on 16 vCPUs (AMD EPYC, Intel Xeon).", "rev-vdW-DF2 single point on a slab in our DFT code, with a search for lower electronic states, 5 runs (78 to 82 atoms): 24 to 257 s each on 16 vCPUs (AMD EPYC, Intel Xeon).", "a search for a fragment's poses with the learned potential PET-MAD (68 atoms): 401 s on 16 vCPUs (AMD EPYC).", "a search for a step's saddles with the learned potential PET-MAD, 2 runs (68 to 82 atoms): 625 to 1,749 s each on 16 vCPUs (AMD EPYC, Intel Xeon).", "a search for a fragment's poses among spectators with the learned potential PET-MAD (82 atoms): 812 s on 16 vCPUs (AMD EPYC).", "rev-vdW-DF2 search for a saddle and its ends in our DFT code, with the learned potential PET-MAD choosing the steps, 2 runs (82 atoms): 900 to 1,278 s each on 16 vCPUs (AMD EPYC).", "r²SCAN+rVV10 single point on a slab in our DFT code, with a search for lower electronic states, 3 runs (78 to 82 atoms): 126 to 481 s each on 16 vCPUs (AMD EPYC, Intel Xeon).", "optB88-vdW single point on a slab in our DFT code, with a search for lower electronic states, 3 runs (78 to 82 atoms): 43 to 72 s each on 16 vCPUs (AMD EPYC, Intel Xeon).", "RPBE single point on a slab in our DFT code, with a search for lower electronic states, 3 runs (78 to 82 atoms): 24 to 42 s each on 16 vCPUs (AMD EPYC, Intel Xeon).", "rev-vdW-DF2 relaxation of a held top in our DFT code, with the learned potential PET-MAD choosing the steps (82 atoms): 201 s on 16 vCPUs (Intel Xeon).", "rev-vdW-DF2 force constants of an adsorbate by finite differences in our DFT code (82 atoms): 210 s on 16 vCPUs (AMD EPYC)."]}